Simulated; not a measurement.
{"formula": "Rb2OsBr4F2", "space_group": "C2/m", "property": "effective masses", "method": {"name": "r²SCAN+rVV10 without spin–orbit coupling or phonons, as the bare bands' conductivity masses, averaged over each edge's carriers at 300 K", "program": "Our DFT code and BoltzTraP2 26.3.1"}, "notes": ["A carrier's mass is the harmonic mean over directions.", "The distance to the next band is the least at one k-point, among the states within 0.1 eV of the edge.", "Spin–orbit coupling on its heavy atoms can change the masses markedly.", "The moments are held in their order, which a real crystal may have lost at 300 K. Another order, even of nearly the same energy, can halve or double a heavy mass.", "Values are capped at 50 mₑ. A heavier mass is only rough, and the interpolation's noise can make it far too light.", "The remaining notes are on the crystal's structure and ground state.", "Without a U, the gap in r²SCAN+rVV10 of a compound with moments on an open d shell can be several times too narrow.", "The magnetic orders were compared without spin–orbit coupling, which is strong on Os, and can change which is lowest.", "r²SCAN+rVV10 can choose the wrong magnetic order, or give one to a crystal that really has none."], "caution": "Some of these results are doubtful; see the notes after them.", "values": {"electron_mass_mₑ": "over 50", "electron_masses_by_direction_mₑ": {"along b": 31, "normal to the bc plane": "over 50", "along c": "over 50"}, "electron_density_of_states_mass_mₑ": 22, "effective_density_of_conduction_states_at_300_K_per_cm3": 2.5e+21, "distance_to_the_next_conduction_band_of_its_spin_eV": 0.0, "hole_mass_mₑ": 2.3, "hole_masses_by_direction_mₑ": {"along b": 1.4, "along c": 1.7, "normal to the bc plane": "over 50"}, "hole_density_of_states_mass_mₑ": 3.6, "effective_density_of_valence_states_at_300_K_per_cm3": 1.7e+20, "distance_to_the_next_valence_band_of_its_spin_eV": 0.45}, "structure": {"cell": {"a": 11.827, "b": 7.356, "c": 7.308, "beta": 128.17}, "sites": [["Rb", "4i", 0.2507, 0, 0.6973], ["Os", "2a", 0, 0, 0], ["Br", "8j", 0.0339, 0.2404, 0.7947], ["F", "4i", 0.2015, 0, 0.2546]], "relaxed_in": "r²SCAN+rVV10", "starting_structure": "a calculated one from the Alexandria database"}, "ground_state": {"method": "r²SCAN+rVV10", "program": "our DFT code", "energy_above_hull_meV_per_atom": 8, "magnetic_order": "antiferromagnetic"}, "repeats": [{"of": "a calculation of effective masses", "report": ["Carrier masses, on the structure that our DFT code relaxed, by BoltzTraP2 on VASP's bands in r²SCAN+rVV10 without spin–orbit coupling, whose gap is 1.06 eV. They are averaged over the carriers in all of a band edge's valleys at 300 K, with one relaxation time.", "Electrons: 30.9 mₑ along b, 70 normal to the bc plane and 130 along c, with a harmonic mean of 56. Their density-of-states mass, with all bands and valleys, is 21.4 mₑ. At the edge's own wavevector, the next band of its spin lies 0.05 eV higher. Among the states within 0.1 eV of the edge, that vertical distance falls to zero.", "Holes: 1.40 mₑ along b, 1.66 along c and 8200 normal to the bc plane, with a harmonic mean of 2.28. Their density-of-states mass, with all bands and valleys, is 3.56 mₑ. At the edge's own wavevector, the next band of its spin lies 0.42 eV lower. Among the states within 0.1 eV of the edge, that vertical distance is no smaller.", "A mass over 50 mₑ is only rough, and the interpolation's noise can make it far too light.", "The magnetic cell is twice as large as the crystal's primitive cell. That folds the bands, so the next band can be the same one, brought from another wavevector.", "Each run chooses its own uniform k-mesh, which here has 96 points, so part of any difference from another run may be the mesh's.", "A check of the slopes at some points suggests that the interpolation makes the electrons about 12% too heavy."], "run_times": {"this_calculation": ["BoltzTraP2, band interpolation and Boltzmann transport (18 atoms, 8 bands, 446 irreducible k-points): 4 s on 4 vCPUs (AMD EPYC)."]}}], "notes_on_the_results": {"notes": ["Electrons: 31.0 mₑ along b, 68 normal to the bc plane and 140 along c, with a harmonic mean of 55. Their density-of-states mass, with all bands and valleys, is 21.6 mₑ. At the edge's own wavevector, the next band of its spin lies 0.04 eV higher. Among the states within 0.1 eV of the edge, that vertical distance falls to zero.", "Holes: 1.39 mₑ along b, 1.66 along c and 7700 normal to the bc plane, with a harmonic mean of 2.27. Their density-of-states mass, with all bands and valleys, is 3.55 mₑ. At the edge's own wavevector, the next band of its spin lies 0.46 eV lower. Among the states within 0.1 eV of the edge, that vertical distance falls to about 0.45 eV.", "The gap of these bands, 0.98 eV, is well under HSE06's, 2.17, so their edges may be other states than the real ones, or have other shapes.", "The magnetic cell is twice as large as the crystal's primitive cell. That folds the bands, so the next band can be the same one, brought from another wavevector.", "The remaining notes are on the crystal's structure and ground state.", "By the formula's charges, its Os has four 5d electrons, and in an octahedron spin–orbit coupling usually leaves such an ion with no moment (J = 0). So the real crystal may well have no moments on Os, and no order of them. In our tests K₂OsBr₆ and Ba₂YIrO₆ kept their moments even with the coupling, though both are really non-magnetic (Warzanowski et al., doi:10.1103/PhysRevB.108.125120, 2023; and Hammerath et al., arXiv:1707.06027, 2017)."], "on_the_method": {"known_error": "We have no test on magnets or on bands as narrow as its electrons', whose masses depend strongly on the functional, and whose real carriers often hop as small polarons."}}, "run_times": {"this_property": ["Our DFT code, r²SCAN+rVV10 single point with band energies, 5 runs (18 atoms, 72 k-points, spin-polarised): from 12 s (bands at 33 k-points) to 81 s (bands at 320 k-points) on 16 vCPUs, summing to 4.6 min.", "BoltzTraP2, band interpolation and Boltzmann transport (18 atoms, 8 bands, 446 irreducible k-points): 3 s on 4 vCPUs (AMD EPYC).", "Together these used 73 vCPU-minutes."]}}